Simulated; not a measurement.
{"formula": "Rb2Pd2Hg", "space_group": "R-3m", "property": "magnetic ground state among collinear orders", "method": {"name": "r²SCAN+rVV10", "program": "dft", "known_error": "On metals with no moment on V to Ni or in an f shell in our tests, it told rightly whether a magnet has a net moment or is an antiferromagnet in 4 of 7, gave moments to 7 of 18 that have no magnetic order, and made weak magnets' moments several times too large. Its competing phases and elements may have used any of our builds. Put on one zero, their energies agreed within 0.13 meV per atom in nine of ten, but about one magnetic run in fifty ended in another state."}, "notes": ["The values with spin–orbit coupling rest on a further run, with no atom moved and the spins started along c. All the others leave it out."], "caution": "Some of these results are doubtful; see the notes after them.", "structure": {"cell": {"a": 4.678, "c": 30.668}, "sites": [["Rb", "6c", 0, 0, 0.4238], ["Pd", "6c", 0, 0, 0.3231], ["Hg", "3a", 0, 0, 0]], "relaxed_in": "r²SCAN+rVV10", "starting_structure": "a calculated one from the Alexandria database"}, "values": {"magnetic_order": "ferromagnetic", "kind_of_order_is_decided_in_this_method": false, "net_moment_μB_per_formula_unit": 0.16, "magnetisation_T": 0.01, "spin_polarisation_at_fermi_level_percent": -3, "with_spin_orbit": {"net_spin_moment_μB_per_formula_unit": 0.17}, "without_it_on_the_same_k_points": {"net_spin_moment_μB_per_formula_unit": 0.17}}, "ground_state": {"method": "r²SCAN+rVV10", "program": "dft", "energy_above_hull_meV_per_atom": 9}, "notes_on_the_results": {"notes": ["The polarisation is averaged over about 0.1 eV, and is negative since it favours the minority spin.", "The magnetic order is undecided, since a rougher run with opposed spins, which are slight within the atomic spheres, ended near or below parallel spins and wasn't followed up. The values are for the lowest of the other states. The moment lies between the atoms. DFT often gives a metal weak moments that the real one lacks, so this one's may not be real.", "This is the lowest state, but for one that is told of below, found from six collinear starts. One rougher run, whose opposed spins are slight within the atomic spheres, ended 4.5 meV per Pd below parallel spins, and isn't counted among the other states."]}}